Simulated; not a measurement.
{"title": "Co-reactant's ligand exchange, on α-cristobalite SiO₂(101) with 4.9 single silanols per nm²: first ZrI₄ binds at O–H and loses I as HI; and in this step NH₃ replaces the grafted group's I with NH₂, releasing HI", "sort": "co-reactant's ligand exchange", "process": "Steps of this sort occur in a co-reactant's half-cycle of atomic layer deposition. These molecules and this surface are one of many combinations that were calculated for comparison, and need not be a working process.", "equation": "O–ZrI₃* + NH₃ → O–ZrI₂(NH₂)* + HI", "notation": "A star marks what is bound to the surface. The atoms before a grafted atom count the surface's hydrogens that its ligands have taken, and it may be bonded to more.", "surface": "α-cristobalite SiO₂(101) with 4.9 single silanols per nm², carrying the product of O–H* + ZrI₄ → O–ZrI₃* + HI. Its Zr atom is bonded to one O and one OH of the face's own", "molecules": ["ZrI₄, zirconium tetraiodide", "NH₃, ammonia", "HI, hydrogen iodide"], "series": [{"series": "on α-cristobalite SiO₂(101) with 4.9 single silanols per nm²: first MI₄ binds at O–H and loses I as HI; and in this step NH₃ replaces the grafted group's I with NH₂, releasing HI", "what_changes": "the central atom M", "here": "Zr"}, {"series": "on α-cristobalite SiO₂(101) with 4.9 single silanols per nm²: first ZrL₄ binds at O–H and loses L as HL; and in this step NH₃ replaces the grafted group's L with NH₂, releasing HL", "what_changes": "the ligand L", "here": "I"}, {"series": "on α-cristobalite SiO₂(101) with 4.9 single silanols per nm²: first ZrI₄ binds at O–H and loses I as HI; and in this step HY replaces the grafted group's I with Y, releasing HI", "what_changes": "the molecule HY", "here": "NH₃"}], "method": {"slab": "The slab was cut from the bulk crystal, with two sheets of tetrahedra. Its lowest layers are held at the bulk's places, and their cut bonds are capped with H. Its top was annealed with the learned potential PET-MAD-S 1.6, and r²SCAN+rVV10 then chose among several forms. The cell has r²SCAN+rVV10's own lattice constants. For this record DFT relaxed all but the 40 held atoms of the slab's 115 (ZrSi₃₂H₁₅O₆₄I₃), in a periodic cell of 12.86 by 12.86 Å at 99° (1.63 nm²) that is 25 Å high. Any DFT that went into making the slab beforehand, as for its lattice constants, was done in our DFT code, another plane-wave PAW code.", "dft": "Plane-wave PAW DFT in VASP 6.6.1, with a cutoff of 500 eV, the Γ point alone, Gaussian smearing of 0.01 eV and a dipole correction. Each gas is one molecule in a box, at the same cutoff. The PAW datasets are VASP's H_GW, I, N_GW_new, O_GW_new, Si and Zr_sv_GW, whose projectors are applied in real space on slabs. Structures were converged on r²SCAN+rVV10's own forces, to 0.03 eV/Å unless a doubt says otherwise, by our optimiser, in which a learned potential only chooses the next point. Each energy is then a single point from a fresh start, with its total moment held at a whole number. Where a closed shell on a slab had orbitals that polarise easily, or a narrow gap, a start with opposed moments was tried too, and a triplet if that won, if the gap was narrow or, in r²SCAN+rVV10, if one atom had filled and empty levels close together. A molecule with a small gap was tried at other total moments. Other methods began from r²SCAN+rVV10's moments, and on a slab kept an open shell's total. The lowest state is given, and that search can miss a lower one. The values in HSE06-D3(BJ), rev-vdW-DF2 and RPBE are such single points on r²SCAN+rVV10's structures, and not those methods' own minima or saddles. RPBE has no dispersion term, so can put a state that dispersion binds, as it does a large adsorbed molecule, far too high. Short launches in RPBE start each run, seed its spins, and print the charges of r²SCAN+rVV10's orbitals, which they then hold still. Their energies and forces, of which VASP can warn, aren't used.", "search": "Paths were searched with the potential PET-MAD (PET-MAD-S 1.6, learned from r²SCAN without spin), with D3(BJ) added. From 8 choices of reacting atoms it relaxed 199 poses with the bonds half made, tried to climb from 29 of them to saddles, and drove the bonds from 20 other starts, and found 16 paths, repeats included. The choices were of these sorts: at the grafted Zr, with the molecule's hydrogen going straight to the I; at the grafted Zr, with the molecule's proton passed on by an OH bonded to one Si; at the grafted Zr, with the molecule's proton passed on by an OH bonded to one Si and one Zr. A second learned potential made 143 further searches for saddles and relaxed 200 poses of the adsorbed gas. 4 of the lowest paths were then tried in DFT. The record gives one that runs downhill from the gas if there is one, and otherwise the lowest, preferring those without side reactions. Each saddle has a negative curvature in DFT, and was followed down on both sides. A lower path, or another reaction altogether, may exist. Any barrier between the gas and the path's start wasn't searched for in DFT.", "zero_point_terms": "They are harmonic, from the vibrations of 14 atoms at and around the reacting bonds, with all the others held. Each is for r²SCAN+rVV10's own states, and needn't suit a method whose value is between others. DFT's are from central differences of 0.03 Å, which soften the turning of an X–H, so that a free H₂'s or HF's reads up to about 200i cm⁻¹. "}, "known_errors": ["This sort of step missed our check against measurements. Against 4 measured apparent activation energies, of silanes with silica's OH and of water with Al–CH₃, with zero-point terms added, r²SCAN+rVV10 was off by 0.27 eV on average (31% of their mean size), and too low in 2. On the same structures the error was 0.26 eV (30%) in HSE06-D3(BJ), 0.28 eV (33%) in rev-vdW-DF2, 0.48 eV (56%) in RPBE. Of 5 differences over 0.3 eV between those cases, r²SCAN+rVV10 had the right sign in 3, and was off by 0.45 eV (55%) on average. One reference was measured in supercritical CO₂, and one is our slope through two measured rates. No barrier of a metal precursor, or on a nitride, was checked. As a rough test of energies, one molecule's ligand exchanges in r²SCAN+rVV10 released this share of a whole cycle's measured heat, which includes the film's condensation: 72% for Al₂O₃. These checks, and any counts of repeated searches, are from calculations in our DFT code, another code. On our DFT code's structures for 81 cases, VASP's barriers and energies differed from that code's by a mean 0.016 eV in r²SCAN+rVV10 (1.4% of their mean size), by 0.009 eV or less in HSE06-D3(BJ) and RPBE (under 1%), and by 0.031 eV in rev-vdW-DF2 (3%). In the 38 quickest of 64 cases that were repeated whole, r²SCAN+rVV10's values differed by a median 0.013 eV (1%). But three of those searches ended with another path or site, and had values up to fourfold, or 1.5 eV, apart.", "In 97 random steps of this kind, searched with one potential, a second search with twice the tries found a path more than 0.1 eV lower, or one with no barrier, in 16, where barriers averaged 0.9 eV. Three slower ones hadn't ended, and neither search can find a mechanism that wasn't among its routes.", "In our DFT code, a finer k-mesh moved barriers and reaction energies by under 0.01 eV on average (under 1%), and by 0.17 eV at most.", "Energies are electronic ones, extrapolated to no smearing, with no zero-point, thermal or entropy terms and no spin–orbit coupling. They hold for this slab and coverage, and the slab's size wasn't varied for this case."], "reacting_bonds": {"site_and_mechanism": "at the grafted Zr, with the molecule's proton passed on by an OH bonded to one Si", "bonds_to_form": ["Zr112–N116", "H117–O97", "H101–I113"], "bonds_to_break": ["N116–H117", "O97–H101"], "bonds_free_to_break_or_stay": ["Zr112–I113"]}, "outcome": "One saddle was found on the path. The path's largest rise is from the path's start to the products apart.", "values": [{"quantity": "barrier", "definition": "The energy of the saddle less that of the path's start.", "eV": {"r²SCAN+rVV10": 1.84, "HSE06-D3(BJ)": 1.88, "rev-vdW-DF2": 1.73, "RPBE": 1.79}, "agreement": "The slab's 3 methods with dispersion span 0.15 eV, or 8% of r²SCAN+rVV10's value.", "zero_point_term_to_add_eV": {"r²SCAN+rVV10": -0.29}}, {"quantity": "saddle's energy from the gas", "definition": "The energy of the saddle less that of the reactants apart. It's negative where the saddle lies below the gas's level.", "eV": {"r²SCAN+rVV10": 0.65, "HSE06-D3(BJ)": 0.74, "rev-vdW-DF2": 0.62, "RPBE": 1.1}, "agreement": "The slab's 3 methods with dispersion agree on the sign, and span 0.12 eV, or 18% of r²SCAN+rVV10's value. RPBE, without dispersion, has the same sign as r²SCAN+rVV10.", "zero_point_term_to_add_eV": {"r²SCAN+rVV10": -0.17}}, {"quantity": "reverse barrier", "definition": "The energy of the saddle less that of the path's end.", "eV": {"r²SCAN+rVV10": 0.29, "HSE06-D3(BJ)": 0.36, "rev-vdW-DF2": 0.29, "RPBE": 0.52}, "agreement": "The slab's 3 methods with dispersion span 0.07 eV, or 24% of r²SCAN+rVV10's value.", "zero_point_term_to_add_eV": {"r²SCAN+rVV10": -0.08}}, {"quantity": "largest rise", "definition": "Each method's own largest rise from one state to a later one, between the reactants and the products, among the states that it calculated. In r²SCAN+rVV10 it's from the path's start to the products apart.", "eV": {"r²SCAN+rVV10": 2.12, "HSE06-D3(BJ)": 2.16, "rev-vdW-DF2": 2.0, "RPBE": 1.79}, "agreement": "The slab's 3 methods with dispersion span 0.16 eV, or 8% of r²SCAN+rVV10's value.", "zero_point_term_to_add_eV": {"r²SCAN+rVV10": -0.25}}, {"quantity": "adsorption energy", "definition": "The energy of the path's start less that of the reactants apart. It's negative where the gas binds, before it reacts. Only places near the reacting sites were searched.", "eV": {"r²SCAN+rVV10": -1.18, "HSE06-D3(BJ)": -1.14, "rev-vdW-DF2": -1.1, "RPBE": -0.69}, "agreement": "The slab's 3 methods with dispersion agree on the sign, and span 0.08 eV, or 7% of r²SCAN+rVV10's value. RPBE, without dispersion, has the same sign as r²SCAN+rVV10.", "zero_point_term_to_add_eV": {"r²SCAN+rVV10": 0.12}}, {"quantity": "reaction energy", "definition": "The energy of the products apart less that of the reactants apart. It's negative where the step releases energy. The surface after was relaxed from this path's end, and may not be in its lowest form.", "eV": {"r²SCAN+rVV10": 0.93, "HSE06-D3(BJ)": 1.02, "rev-vdW-DF2": 0.9, "RPBE": 0.67}, "agreement": "The slab's 3 methods with dispersion agree on the sign, and span 0.12 eV, or 13% of r²SCAN+rVV10's value. RPBE, without dispersion, has the same sign as r²SCAN+rVV10.", "zero_point_term_to_add_eV": {"r²SCAN+rVV10": -0.12}}, {"quantity": "reaction energy to the lowest product found", "definition": "The same equation's energy, to the lowest product of a separate search over sites and conformers, which a learned potential proposed and DFT relaxed. No path to that product was calculated. This case's series take this value. Its route or site, before it relaxed: at the grafted Zr, with the molecule's hydrogen going straight to the I. In it Zr112 is bonded to O98, N116, O104, I115 and I113; N116 is bonded to H118, H119 and Zr112.", "eV": {"r²SCAN+rVV10": 0.73, "HSE06-D3(BJ)": 0.85, "rev-vdW-DF2": 0.71, "RPBE": 0.57}, "agreement": "The slab's 3 methods with dispersion agree on the sign, and span 0.14 eV, or 19% of r²SCAN+rVV10's value. RPBE, without dispersion, has the same sign as r²SCAN+rVV10."}, {"quantity": "reaction energy before anything leaves", "definition": "The energy of the path's end less that of the reactants apart.", "eV": {"r²SCAN+rVV10": 0.37, "HSE06-D3(BJ)": 0.38, "rev-vdW-DF2": 0.33, "RPBE": 0.58}, "agreement": "The slab's 3 methods with dispersion agree on the sign, and span 0.05 eV, or 14% of r²SCAN+rVV10's value. RPBE, without dispersion, has the same sign as r²SCAN+rVV10.", "zero_point_term_to_add_eV": {"r²SCAN+rVV10": -0.09}}, {"quantity": "desorption energy of what leaves", "definition": "The energy of the products apart less that of the path's end. It includes the surface's relaxation afterwards, and no barrier to it was searched for.", "eV": {"r²SCAN+rVV10": 0.57, "HSE06-D3(BJ)": 0.64, "rev-vdW-DF2": 0.57, "RPBE": 0.09}, "agreement": "The slab's 3 methods with dispersion agree on the sign, and span 0.07 eV, or 12% of r²SCAN+rVV10's value. RPBE, without dispersion, has the same sign as r²SCAN+rVV10.", "zero_point_term_to_add_eV": {"r²SCAN+rVV10": -0.03}}], "rate_constants": {"about": "log₁₀ of rates in s⁻¹ over one saddle at one site, by harmonic transition-state theory. Each takes its method's energies, and r²SCAN+rVV10's quantum vibrations of the atoms that the zero-point terms cover, with those under 50 cm⁻¹ raised to that. The spread is that of the methods with dispersion. It isn't the whole error, since tunnelling, other paths, anharmonic motion and the other atoms' entropy are left out. None is given where a barrier is too low for the theory, or from a molecule that the method binds by under 3kT. They haven't been checked against measurements, and aren't rates of growth or etching.", "tables": [{"of": "From the gas over the saddle. It's for a free site and an ideal gas at 1 Torr, and holds while adsorbed molecules mostly desorb again. None is given where they would mostly fill the site. The products lie above this saddle, so the whole step can be far slower.", "rates": [{"celsius": 200, "log10_per_second": {"r²SCAN+rVV10": null, "HSE06-D3(BJ)": null, "rev-vdW-DF2": -2.8, "RPBE": -8.0}}, {"celsius": 300, "log10_per_second": {"r²SCAN+rVV10": -2.3, "HSE06-D3(BJ)": -3.0, "rev-vdW-DF2": -2.0, "RPBE": -6.2}, "spread_in_decades": 1.0}, {"celsius": 400, "log10_per_second": {"r²SCAN+rVV10": -1.7, "HSE06-D3(BJ)": -2.3, "rev-vdW-DF2": -1.4, "RPBE": -5.0}, "spread_in_decades": 0.9}]}, {"of": "From the path's start over the saddle. The molecule can desorb instead, so this doesn't rank gases by how readily they react. The products lie above this saddle, so the whole step can be far slower.", "rates": [{"celsius": 100, "log10_per_second": {"r²SCAN+rVV10": -8.2, "HSE06-D3(BJ)": -8.8, "rev-vdW-DF2": -6.7, "RPBE": -7.6}, "spread_in_decades": 2.1}, {"celsius": 200, "log10_per_second": {"r²SCAN+rVV10": -3.8, "HSE06-D3(BJ)": -4.3, "rev-vdW-DF2": -2.6, "RPBE": -3.4}, "spread_in_decades": 1.7}, {"celsius": 300, "log10_per_second": {"r²SCAN+rVV10": -0.9, "HSE06-D3(BJ)": -1.3, "rev-vdW-DF2": 0.0, "RPBE": -0.6}, "spread_in_decades": 1.3}, {"celsius": 400, "log10_per_second": {"r²SCAN+rVV10": 1.1, "HSE06-D3(BJ)": 0.8, "rev-vdW-DF2": 1.9, "RPBE": 1.4}, "spread_in_decades": 1.1}]}, {"of": "Backwards from the path's end over the saddle. The molecule can desorb instead, so this doesn't rank gases by how readily they react.", "rates": [{"celsius": 100, "log10_per_second": {"r²SCAN+rVV10": 9.4, "HSE06-D3(BJ)": 8.5, "rev-vdW-DF2": 9.3, "RPBE": null}, "spread_in_decades": 0.9}, {"celsius": 200, "log10_per_second": {"r²SCAN+rVV10": 10.0, "HSE06-D3(BJ)": 9.3, "rev-vdW-DF2": 9.9, "RPBE": null}, "spread_in_decades": 0.7}, {"celsius": 300, "log10_per_second": {"r²SCAN+rVV10": 10.4, "HSE06-D3(BJ)": 9.7, "rev-vdW-DF2": 10.3, "RPBE": null}, "spread_in_decades": 0.7}, {"celsius": 400, "log10_per_second": {"r²SCAN+rVV10": 10.6, "HSE06-D3(BJ)": 10.1, "rev-vdW-DF2": 10.6, "RPBE": null}, "spread_in_decades": 0.5}]}]}, "notes": ["HSE06-D3(BJ)'s exact exchange is on VASP's coarser grid (PRECFOCK = Fast). "], "states": {"about": "All of these are r²SCAN+rVV10's, unless a key names another method. An atom's number is its place in the cell, and a bonded neighbour is any atom within about 1.3 times the sum of the covalent radii, which at a saddle can be a mere contact. Energies count from the surface before the step, with any arriving gas far away. An imaginary wavenumber is from DFT's curvature along a direction that the optimiser's model gave, so its size is roughly a lower limit. Stiff vibrations are the harmonic ones above 1300 cm⁻¹, of the atoms around the reacting bonds alone. A slab's gap and edges are those of the whole thin slab at its k-points, surface states and underside included, so they aren't the material's own. Where a molecule has no bound empty level, its LUMO is a state of its box. The dipole is the whole cell's, and is positive where its positive end is on top. Bader's charges are from VASP's smooth valence density, in basins that critic2 found, and in tests lay up to 0.23 e from those of our DFT code (about 6% of Si's, and 10% of H's). ", "in_order": [{"state": "the surface before the step", "is": "a minimum", "lengths_Å": {"H101–I113": 2.77, "O97–H101": 0.97, "Zr112–I113": 2.76}, "stiff_vibrations_per_cm": [3520, 3718], "bonded_neighbours_Å": {"O97": "H101 0.97, Si73 1.63", "H101": "O97 0.97", "Zr112": "O98 1.93, O104 2.40, I115 2.73, I113 2.76, I114 2.80", "I113": "Zr112 2.76"}, "bader_charges_e": {"O97": -1.49, "H101": 0.67, "Zr112": 2.24, "I113": -0.52}, "gap_eV": {"r²SCAN+rVV10": 3.01, "HSE06-D3(BJ)": 3.68}, "band_edges_from_the_vacuum_eV": {"r²SCAN+rVV10": {"highest_filled": -6.88, "lowest_empty": -3.87}, "HSE06-D3(BJ)": {"highest_filled": -7.29, "lowest_empty": -3.61}}, "dipole_e_Å": -0.4}, {"state": "the arriving gas", "is": "a molecule of NH₃", "lengths_Å": {"N116–H117": 1.01}, "stiff_vibrations_per_cm": [1663, 1665, 3449, 3570, 3574], "bonded_neighbours_Å": {"N116": "H118 1.01, H117 1.01, H119 1.01", "H117": "N116 1.01"}, "bader_charges_e": {"N116": -1.23, "H117": 0.41}, "homo_lumo_gap_eV": {"r²SCAN+rVV10": 6.21, "HSE06-D3(BJ)": 6.75}}, {"state": "the path's start", "is": "a minimum", "energy_eV": -1.18, "lengths_Å": {"Zr112–N116": 2.36, "H117–O97": 1.91, "H101–I113": 3.61, "N116–H117": 1.03, "O97–H101": 0.97, "Zr112–I113": 2.9}, "stiff_vibrations_per_cm": [1626, 1652, 3308, 3472, 3521, 3533, 3732], "bonded_neighbours_Å": {"O97": "H101 0.97, Si73 1.63", "H101": "O97 0.97", "Zr112": "O98 1.97, O104 2.42, N116 2.36, I115 2.74, I114 2.83, I113 2.90", "I113": "Zr112 2.90", "N116": "H118 1.02, H119 1.02, H117 1.03, Zr112 2.36", "H117": "N116 1.03"}, "bader_charges_e": {"O97": -1.5, "H101": 0.7, "Zr112": 2.33, "I113": -0.6, "N116": -1.35, "H117": 0.51, "sum over the atoms from the gas": 0.08}, "gap_eV": {"r²SCAN+rVV10": 3.02, "HSE06-D3(BJ)": 3.74}, "dipole_e_Å": -0.64}, {"state": "the saddle", "is": "a saddle", "energy_eV": 0.65, "lengths_Å": {"Zr112–N116": 2.14, "H117–O97": 1.11, "H101–I113": 1.73, "N116–H117": 1.43, "O97–H101": 1.55, "Zr112–I113": 4.18}, "angles_deg": {"H117–N116–Zr112": 122, "I113–Zr112–N116": 57, "N116–H117–O97": 170, "H101–O97–H117": 90, "O97–H101–I113": 160, "Zr112–I113–H101": 75}, "imaginary_wavenumber_per_cm": 378, "stiff_vibrations_per_cm": [1471, 1528, 1646, 3218, 3401, 3483], "bonded_neighbours_Å": {"O97": "H117 1.11, Si73 1.62", "H101": "I113 1.73", "Zr112": "O98 1.91, O104 2.35, N116 2.14, I115 2.75, I114 2.83", "I113": "H101 1.73", "N116": "H118 1.02, H119 1.02, Zr112 2.14", "H117": "O97 1.11"}, "bader_charges_e": {"O97": -1.46, "H101": 0.23, "Zr112": 2.37, "I113": -0.21, "N116": -1.42, "H117": 0.62}, "gap_eV": {"r²SCAN+rVV10": 3.18, "HSE06-D3(BJ)": 3.91}, "dipole_e_Å": -0.39}, {"state": "the path's end", "is": "a minimum", "energy_eV": 0.37, "lengths_Å": {"Zr112–N116": 2.06, "H117–O97": 0.99, "H101–I113": 1.67, "N116–H117": 1.86, "O97–H101": 3.69, "Zr112–I113": 4.85}, "stiff_vibrations_per_cm": [1521, 1789, 3252, 3316, 3423, 3531], "bonded_neighbours_Å": {"O97": "H117 0.99, Si73 1.61", "H101": "I113 1.67", "Zr112": "O98 1.95, O104 2.39, N116 2.06, I115 2.75, I114 2.80", "I113": "H101 1.67", "N116": "H119 1.02, H118 1.02, Zr112 2.06", "H117": "O97 0.99"}, "bader_charges_e": {"O97": -1.51, "H101": 0.12, "Zr112": 2.36, "I113": -0.1, "N116": -1.44, "H117": 0.67}, "gap_eV": {"r²SCAN+rVV10": 3.47, "HSE06-D3(BJ)": 4.18}, "dipole_e_Å": -0.28}, {"state": "the surface after the step", "is": "a minimum", "lengths_Å": {"Zr112–N116": 2.05, "H117–O97": 0.98, "N116–H117": 1.93}, "stiff_vibrations_per_cm": [1512, 3425, 3475, 3570, 3678], "bonded_neighbours_Å": {"O97": "H117 0.98, Si73 1.61", "Zr112": "O98 1.94, O104 2.44, N116 2.05, I115 2.73, I114 2.82", "N116": "H119 1.01, H118 1.02, Zr112 2.05", "H117": "O97 0.98"}, "bader_charges_e": {"O97": -1.5, "Zr112": 2.35, "N116": -1.45, "H117": 0.67}, "gap_eV": {"r²SCAN+rVV10": 3.52, "HSE06-D3(BJ)": 4.23}, "band_edges_from_the_vacuum_eV": {"r²SCAN+rVV10": {"highest_filled": -6.91, "lowest_empty": -3.39}, "HSE06-D3(BJ)": {"highest_filled": -7.33, "lowest_empty": -3.1}}, "dipole_e_Å": -0.13}, {"state": "the leaving gas", "is": "a molecule of HI", "lengths_Å": {"H101–I113": 1.61}, "stiff_vibrations_per_cm": [2342], "bonded_neighbours_Å": {"H101": "I113 1.61", "I113": "H101 1.61"}, "bader_charges_e": {"H101": -0.04, "I113": 0.04}, "homo_lumo_gap_eV": {"r²SCAN+rVV10": 5.61, "HSE06-D3(BJ)": 6.2}}]}, "structures": {"about": "Positions in Å of the reacting groups and the atoms that hold them, with the vacuum along +z. The slab is periodic in its plane, so two bonded atoms may be printed a cell apart. The minima and saddles are r²SCAN+rVV10's.", "the path's start": "Si73 4.93 7.46 12.35; O97 5.04 8.06 13.86; O98 1.72 11.23 13.87; H101 5.91 8.20 14.26; O104 4.68 11.55 14.13; Zr112 2.75 11.23 15.55; I113 5.01 10.27 17.09; I114 3.32 13.92 16.22; I115 0.69 10.97 17.34; N116 2.61 8.89 15.29; H117 3.43 8.52 14.79; H118 2.62 8.46 16.21; H119 1.77 8.58 14.82", "the saddle": "Si73 4.90 7.47 12.42; O97 5.01 8.14 13.89; O98 1.57 11.28 13.76; H101 5.94 8.77 14.96; O104 4.67 11.51 14.14; Zr112 2.66 11.18 15.33; I113 6.45 9.73 16.30; I114 3.49 13.66 16.42; I115 0.70 10.81 17.22; N116 3.15 9.09 15.31; H117 4.13 8.56 14.42; H118 3.47 8.72 16.20; H119 2.28 8.58 15.11", "the path's end": "Si73 4.94 7.42 12.39; O97 5.18 7.96 13.89; O98 1.70 11.21 13.79; H101 8.08 9.75 15.32; O104 4.75 11.65 14.21; Zr112 2.74 11.23 15.44; I113 7.52 11.04 16.22; I114 3.39 13.71 16.56; I115 0.69 10.53 17.12; N116 3.86 9.53 15.80; H117 4.55 8.52 14.40; H118 4.84 9.61 16.07; H119 3.45 8.80 16.37"}, "run_times": ["search for the lowest product with the learned potential PET-MAD and D3(BJ), 2 runs (117 to 119 atoms): 355 to 374 s each on 16 vCPUs (AMD EPYC, Intel Xeon).", "first guesses at the step's saddles with the learned potential PET-MAD and D3(BJ), 2 runs (117 to 119 atoms): 378 to 497 s each on 16 vCPUs (AMD EPYC).", "relaxations with a learned potential, and not DFT, 3 runs (115 to 119 atoms): 32 to 54 s each on one shared H100.", "checks of the proposed structures with the learned potential PET-MAD and D3(BJ), 3 runs (117 to 119 atoms): 37 to 2,709 s each on 8 vCPUs (AMD EPYC).", "r²SCAN+rVV10 relaxation in VASP, with the learned potential PET-MAD choosing the steps, 15 runs (112 to 119 atoms): 270 to 732 s each on 32 vCPUs (AMD EPYC, Intel Xeon).", "r²SCAN+rVV10 single point in VASP, after a rough start in RPBE, 18 runs (112 to 119 atoms): 289 to 1,810 s each on 32 vCPUs (AMD EPYC, Intel Xeon).", "r²SCAN+rVV10 relaxation of a molecule in VASP, with the learned potential PET-MAD choosing the steps, 3 runs (2 to 5 atoms): 70 to 196 s each on 8 vCPUs (AMD EPYC, Intel Xeon).", "r²SCAN+rVV10 single point of a molecule in VASP, after a rough start in RPBE, 3 runs (2 to 5 atoms): 119 to 413 s each on 8 vCPUs (AMD EPYC).", "search for the step's paths with the learned potential PET-MAD and D3(BJ) (119 atoms): 10,489 s on 16 vCPUs (AMD EPYC).", "searches for saddles and their ends with a learned potential, and not DFT, 3 runs (119 atoms): 24 to 292 s each on one shared H100.", "turning groups about their bonds, with no energies: 2 s on 4 vCPUs (AMD EPYC).", "r²SCAN+rVV10 search for saddles and their ends in VASP, with the learned potential PET-MAD choosing the steps (119 atoms): 12,216 s on 32 vCPUs (AMD EPYC).", "rev-vdW-DF2 single point in VASP, after a rough start in RPBE, 6 runs (115 to 119 atoms): 430 to 881 s each on 16 vCPUs (AMD EPYC).", "RPBE single point in VASP, after a rough start in RPBE, 6 runs (115 to 119 atoms): 465 to 559 s each on 16 vCPUs (AMD EPYC).", "HSE06-D3(BJ) single point in VASP, after a rough start in RPBE, 6 runs (115 to 119 atoms): 1,418 to 3,068 s each on 32 vCPUs (AMD EPYC, Intel Xeon).", "rev-vdW-DF2 single point of a molecule in VASP, after a rough start in RPBE, 2 runs (2 to 4 atoms): 33 to 36 s each on 8 vCPUs (AMD EPYC, Intel Xeon).", "RPBE single point of a molecule in VASP, after a rough start in RPBE, 2 runs (2 to 4 atoms): 15 s each on 8 vCPUs (Intel Xeon).", "HSE06-D3(BJ) single point of a molecule in VASP, after a rough start in RPBE, 2 runs (2 to 4 atoms): 26 to 27 s each on 8 vCPUs (AMD EPYC, Intel Xeon).", "r²SCAN+rVV10 force constants by finite differences in VASP, 5 runs (115 to 119 atoms): 6,287 to 10,743 s each on 32 vCPUs (AMD EPYC).", "r²SCAN+rVV10 force constants by finite differences in VASP, 2 runs (2 to 4 atoms): 254 to 578 s each on 8 vCPUs (Intel Xeon)."]}